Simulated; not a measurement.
{"material": "amorphous Hf₂Nd₂O₇ on 4H-SiC", "family": "amorphous insulators on GaN and silicon carbide", "design": {"channel": "4H-SiC", "host": "Nd", "guest": "Hf", "share": 0.5, "nitrogen": 0}, "what": "one cell of amorphous Hf₂Nd₂O₇", "formula": "Hf18Nd18O63", "method": "Quenched from the melt with the learned potential PET-MAD, which also gave the vibrations, and relaxed with its cell in r²SCAN (our DFT code). The gap with vibrations is from one snapshot, so its difference from the gap at rest is noisy. A gap is at Γ. It passes over one filled level for every 20 anions, and up to as many empty ones that are spread over fewer than ten atoms. The optical permittivity is from r²SCAN in VASP.", "check_against_measurements": {"summary": "Barriers for holes were compared with 18 photoemission values from three groups, mostly of simple oxides on GaN. A change of insulator within one group's values was 0.63 eV off, against 1.03 eV for predicting no change, but among the metal oxides alone it was hardly better than predicting no change. Barriers for electrons failed the same check (1.6 eV off, no better than no change), and oxynitrides, the interface's own dipole and the other properties are unchecked.", "properties": {"barrier for holes": {"bar": "missed, with an error in a change of 0.63 eV, where 0.5 was allowed and predicting no change gives 1.03", "least_change_taken_as_resolved": "0.65 eV"}}, "failed": {"barrier for electrons": "an error in a change of 1.63 eV, against a bar of 0.50 and 1.60 for predicting no change"}}, "known_limit": "Against 12 measured cases on GaN and SiC, ten of this method's conduction edges were within about 0.8 eV, as often high as low. MgO's was about 3 eV too low, and that of an oxide of Al and Ti 1.5 eV too high. So a change in the barrier for electrons between insulators was no better than predicting none. Where our DFT code holds a lanthanide's 4f shell in the core, it uses pslibrary's PAW files with an added f projector. That projector was set by agreement with VASP, so a repeat in VASP isn't wholly independent.", "caveats": ["The learned potential treated Nd as La. DFT has Nd with its 4f shell in the core, so the edges leave out any 4f levels.", "By our own rule, a cell is partly crystallised if its cations' strongest Bragg peak is over half a perfect crystal's. Glassy ones have 0.15 to 0.4 of it, and some lie between.", "The hybrid's gaps of these glasses can miss those of real films by about 2 eV either way. Silica's is 9.9 eV against a measured 8.9 (Afanas'ev and Stesmans, 2000), and MgO's barriers on GaN are 2.3 eV for holes and 0.1 for electrons, against a measured 1.2 and 2.8 (Supardan and colleagues, 2019)."], "quench_ps": 13.8, "partly_crystallised": false, "density_g_cm3": 7.879, "optical_permittivity_zz": 4.123, "gap_ev": {"r2scan": 4.234, "hse06": 5.238, "dielectric_dependent_pbe0": 5.913, "dielectric_dependent_pbe0_with_vibrations": 5.626}, "cations": {"Hf": {"anions_around": 6.111, "median_bond_angstrom": 2.104}, "Nd": {"anions_around": 7.167, "median_bond_angstrom": 2.447}}, "largest_force_left_ev_angstrom": 0.037, "structure_from_learned_potential": {"lattice_angstrom": [[11.492, 0.0, 0.0], [0.0, 11.492, 0.0], [0.0, 0.0, 11.492]], "sites_fractional": [["O", 0.8538, 0.3378, 0.7305], ["Hf", 0.2221, 0.1557, 0.9909], ["Hf", 0.9653, 0.2936, 0.8452], ["O", 0.8531, 0.8037, 0.5823], ["O", 0.2784, 0.5072, 0.3944], ["O", 0.8036, 0.8153, 0.2662], ["O", 0.6143, 0.3731, 0.3479], ["Hf", 0.7878, 0.4311, 0.3336], ["O", 0.0939, 0.9296, 0.7395], ["O", 0.5778, 0.2707, 0.9971], ["Nd", 0.7289, 0.7502, 0.9291], ["O", 0.0836, 0.0749, 0.0719], ["O", 0.0736, 0.1541, 0.821], ["O", 0.2049, 0.7253, 0.7014], ["O", 0.1299, 0.0486, 0.4713], ["Hf", 0.0347, 0.7206, 0.0201], ["O", 0.7059, 0.5545, 0.2154], ["O", 0.3336, 0.2568, 0.8791], ["Nd", 0.4926, 0.5412, 0.4128], ["O", 0.8259, 0.5567, 0.4443], ["O", 0.8726, 0.1783, 0.9435], ["Hf", 0.7003, 0.099, 0.9308], ["O", 0.115, 0.5887, 0.1154], ["O", 0.7522, 0.0615, 0.1169], ["Nd", 0.9693, 0.6739, 0.3025], ["O", 0.3193, 0.1558, 0.1288], ["O", 0.5501, 0.1604, 0.2578], ["O", 0.0258, 0.8149, 0.1672], ["Nd", 0.981, 0.9823, 0.9202], ["Nd", 0.1691, 0.9271, 0.2417], ["Hf", 0.0936, 0.0852, 0.656], ["Nd", 0.9542, 0.4346, 0.577], ["O", 0.6642, 0.6774, 0.762], ["O", 0.2985, 0.5262, 0.6528], ["O", 0.0894, 0.6082, 0.8826], ["O", 0.2883, 0.4928, 0.9677], ["O", 0.845, 0.5759, 0.674], ["Hf", 0.1155, 0.4605, 0.9979], ["O", 0.8639, 0.3005, 0.4287], ["O", 0.4651, 0.0462, 0.5391], ["O", 0.5955, 0.901, 0.2564], ["Nd", 0.6753, 0.4596, 0.7623], ["Hf", 0.3062, 0.0863, 0.4737], ["O", 0.762, 0.3336, 0.1651], ["Nd", 0.9439, 0.2128, 0.1477], ["Nd", 0.4526, 0.0854, 0.7661], ["Hf", 0.8143, 0.4962, 0.0798], ["O", 0.0663, 0.5937, 0.5469], ["Nd", 0.7546, 0.9785, 0.6353], ["Nd", 0.9942, 0.7255, 0.6992], ["O", 0.4427, 0.3994, 0.1414], ["Hf", 0.2265, 0.6402, 0.4939], ["O", 0.9274, 0.4731, 0.2368], ["O", 0.4761, 0.6739, 0.2651], ["Nd", 0.5749, 0.2051, 0.4743], ["Nd", 0.2909, 0.3256, 0.6554], ["O", 0.6585, 0.1267, 0.7615], ["O", 0.3234, 0.8561, 0.1362], ["O", 0.4767, 0.2733, 0.6395], ["O", 0.5964, 0.5481, 0.589], ["Nd", 0.4648, 0.0029, 0.132], ["Hf", 0.7575, 0.9834, 0.2756], ["O", 0.9142, 0.0711, 0.3058], ["Nd", 0.3792, 0.6776, 0.0922], ["O", 0.398, 0.8915, 0.7322], ["Hf", 0.2494, 0.865, 0.8196], ["O", 0.3919, 0.705, 0.5108], ["Nd", 0.5022, 0.8675, 0.4378], ["Hf", 0.2458, 0.5831, 0.8075], ["O", 0.5795, 0.7419, 0.0676], ["Hf", 0.4329, 0.374, 0.9576], ["Hf", 0.6468, 0.7234, 0.2319], ["Hf", 0.988, 0.1666, 0.4352], ["O", 0.3452, 0.2446, 0.4256], ["O", 0.6171, 0.8254, 0.6016], ["O", 0.6983, 0.0323, 0.4371], ["O", 0.146, 0.3071, 0.0716], ["Hf", 0.5879, 0.3003, 0.1754], ["O", 0.4791, 0.4794, 0.8349], ["O", 0.1432, 0.841, 0.9597], ["Nd", 0.4745, 0.7039, 0.7035], ["O", 0.2675, 0.114, 0.6498], ["O", 0.9283, 0.7821, 0.8888], ["O", 0.34, 0.7115, 0.8799], ["O", 0.781, 0.9581, 0.8688], ["Hf", 0.7279, 0.6769, 0.5701], ["O", 0.3416, 0.9785, 0.3455], ["O", 0.1145, 0.397, 0.8199], ["O", 0.7141, 0.5249, 0.9477], ["O", 0.9426, 0.4019, 0.9891], ["O", 0.8737, 0.6574, 0.0759], ["O", 0.6413, 0.6991, 0.4115], ["O", 0.0814, 0.2584, 0.5771], ["Nd", 0.2569, 0.3306, 0.2616], ["O", 0.2848, 0.0217, 0.8997], ["O", 0.1537, 0.7463, 0.3758], ["O", 0.0854, 0.2413, 0.3091], ["O", 0.5473, 0.0232, 0.9508], ["O", 0.9297, 0.0802, 0.5888]]}, "structure_after_r2scan": {"lattice_angstrom": [[11.473, 0.061, -0.006], [0.061, 11.663, -0.122], [-0.006, -0.122, 10.739]], "sites_fractional": [["O", 0.8467, 0.3647, 0.7315], ["Hf", 0.2129, 0.1668, 0.0009], ["Hf", 0.9736, 0.2958, 0.8223], ["O", 0.8719, 0.7992, 0.5554], ["O", 0.2989, 0.5108, 0.3773], ["O", 0.7987, 0.8398, 0.2731], ["O", 0.6086, 0.3461, 0.3373], ["Hf", 0.7712, 0.4317, 0.373], ["O", 0.1194, 0.9253, 0.77], ["O", 0.5545, 0.3086, 0.9479], ["Nd", 0.74, 0.6921, 0.8849], ["O", 0.0999, 0.077, 0.1077], ["O", 0.0927, 0.1482, 0.8557], ["O", 0.2302, 0.7074, 0.682], ["O", 0.1289, 0.0559, 0.4792], ["Hf", 0.0029, 0.7184, 0.0439], ["O", 0.6873, 0.5383, 0.2284], ["O", 0.3162, 0.2481, 0.8643], ["Nd", 0.5073, 0.5412, 0.3733], ["O", 0.8561, 0.5676, 0.444], ["O", 0.8828, 0.1844, 0.924], ["Hf", 0.7223, 0.1051, 0.9062], ["O", 0.0619, 0.5851, 0.1453], ["O", 0.8058, 0.0491, 0.0894], ["Nd", 0.9602, 0.7282, 0.3672], ["O", 0.3595, 0.2238, 0.1104], ["O", 0.5884, 0.134, 0.2329], ["O", 0.0008, 0.8288, 0.1851], ["Nd", 0.9708, 0.982, 0.9583], ["Nd", 0.1839, 0.8969, 0.2102], ["Hf", 0.1056, 0.0735, 0.6787], ["Nd", 0.9754, 0.4653, 0.593], ["O", 0.6237, 0.6139, 0.7253], ["O", 0.2114, 0.4967, 0.6217], ["O", 0.0881, 0.6208, 0.8929], ["O", 0.2735, 0.503, 0.0035], ["O", 0.8624, 0.6132, 0.7014], ["Hf", 0.0993, 0.4698, 0.0142], ["O", 0.8631, 0.3187, 0.4743], ["O", 0.4581, 0.0331, 0.5405], ["O", 0.5963, 0.8982, 0.2226], ["Nd", 0.6431, 0.4117, 0.7478], ["Hf", 0.3046, 0.0791, 0.4655], ["O", 0.7361, 0.3071, 0.1067], ["Nd", 0.9366, 0.2274, 0.1553], ["Nd", 0.4556, 0.0944, 0.7736], ["Hf", 0.7975, 0.4771, 0.0842], ["O", 0.0593, 0.6353, 0.5277], ["Nd", 0.7665, 0.9665, 0.624], ["Nd", 0.0162, 0.7505, 0.706], ["O", 0.4546, 0.4298, 0.1489], ["Hf", 0.2344, 0.6416, 0.49], ["O", 0.8908, 0.4116, 0.2364], ["O", 0.4932, 0.7001, 0.2571], ["Nd", 0.5734, 0.191, 0.4754], ["Nd", 0.2965, 0.3229, 0.6583], ["O", 0.6618, 0.1294, 0.7305], ["O", 0.3418, 0.8391, 0.0777], ["O", 0.4948, 0.2842, 0.6471], ["O", 0.6602, 0.4941, 0.5242], ["Nd", 0.4567, 0.0081, 0.1213], ["Hf", 0.7436, 0.0022, 0.2592], ["O", 0.8793, 0.1114, 0.3268], ["Nd", 0.4166, 0.6516, 0.0738], ["O", 0.4019, 0.9029, 0.7733], ["Hf", 0.2722, 0.8644, 0.8937], ["O", 0.4089, 0.6937, 0.5044], ["Nd", 0.5199, 0.8604, 0.4228], ["Hf", 0.2368, 0.5663, 0.7995], ["O", 0.5988, 0.721, 0.0326], ["Hf", 0.3967, 0.3699, 0.9647], ["Hf", 0.674, 0.7264, 0.2084], ["Hf", 0.9798, 0.1826, 0.4618], ["O", 0.3514, 0.2353, 0.4265], ["O", 0.6316, 0.8138, 0.6206], ["O", 0.6776, 0.018, 0.4394], ["O", 0.1361, 0.3139, 0.0883], ["Hf", 0.5755, 0.2893, 0.1557], ["O", 0.392, 0.4661, 0.8018], ["O", 0.1264, 0.8404, 0.9983], ["Nd", 0.4606, 0.7282, 0.7049], ["O", 0.2733, 0.119, 0.6546], ["O", 0.9179, 0.7886, 0.898], ["O", 0.3407, 0.6977, 0.8807], ["O", 0.7926, 0.965, 0.8413], ["Hf", 0.7334, 0.661, 0.5713], ["O", 0.3474, 0.9796, 0.3175], ["O", 0.1184, 0.4088, 0.826], ["O", 0.7087, 0.5022, 0.9303], ["O", 0.9376, 0.403, 0.9831], ["O", 0.8324, 0.6561, 0.0875], ["O", 0.6589, 0.7039, 0.4035], ["O", 0.0591, 0.26, 0.6352], ["Nd", 0.2546, 0.3419, 0.2738], ["O", 0.307, 0.0275, 0.9571], ["O", 0.1743, 0.7599, 0.3685], ["O", 0.0835, 0.2623, 0.3448], ["O", 0.564, 0.0619, 0.9577], ["O", 0.9396, 0.0694, 0.6129]]}, "run_times": ["r²SCAN and HSE06 on the channel's crystal in our DFT code (8 atoms): 8 s on 16 vCPUs (Intel Xeon).", "melt, quench and vibrations of the glass with PET-MAD, 6 runs (99 atoms): 936 to 2,551 s each on 4 vCPUs (AMD EPYC, Intel Xeon).", "r²SCAN relaxation of the glass in our DFT code, 6 runs (99 atoms): 188 to 785 s each on 16 vCPUs (AMD EPYC, Intel Xeon).", "levels of the glass in our DFT code, once with HSE06 and twice with dielectric-dependent PBE0, 6 runs (99 atoms): 411 to 823 s each on 16 vCPUs (AMD EPYC, Intel Xeon).", "melt and quench of the insulator on the channel with PET-MAD, 10 runs (268 atoms): 1,290 to 2,405 s each on 16 vCPUs (AMD EPYC).", "r²SCAN relaxation of the stack in our DFT code, 10 runs (364 atoms): 266 to 1,023 s each on 16 vCPUs (AMD EPYC, Intel Xeon)."]}